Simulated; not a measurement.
{"formula": "SiS2", "space_group": "P-3m1", "property": "Seebeck coefficient against doping and temperature", "of": {"carriers": "electrons"}, "method": {"name": "Boltzmann equation at a constant relaxation time, on r²SCAN's bands with spin–orbit coupling and without rVV10", "program": "The DFT code and BoltzTraP2 26.3.1", "known_error": "In our only tests with gaps over 1 eV in r²SCAN, on three oxides and TiCoSb, whose gaps reach 2.2 eV, it fell short of all 14 measured coefficients, typically by a third."}, "notes": ["BoltzTraP2 interpolated the bands from 597 k-points that symmetry leaves distinct, and misses further points near the edges by about 2 meV.", "Each mass is that of one parabolic band with as many electrons and the same conductivity or Seebeck coefficient.", "While one sign of carrier conducts, the coefficient depends on how the relaxation time changes with energy, and not on its length. The second set of values has scattering in proportion to the density of states, which in doped crystals missed measurements by more, nearly always falling short, and sometimes had the wrong sign.", "The highest power factor is sought among the dopings of 10¹⁷ to 10²¹ per cm³ that give the coefficient the carriers' own sign, and leave the Fermi level within 0.5 eV of the gap.", "Doping only moves the Fermi level in the static crystal's bands, which is crude at 10²¹ per cm³. Phonon drag and polarons are left out, and whether the crystal can be so doped or so heated isn't calculated.", "The remaining notes are on the crystal's structure and ground state.", "The gap in r²SCAN+rVV10 is typically 20 to 30% too narrow, by our tests."], "caution": "Some of these results are doubtful; see the notes after them.", "values": {"net_doping_per_cm3": [1e+18, 1e+19, 1e+20, 1e+21], "seebeck_coefficient_microvolt_per_K": {"300 K": [-590, -392, -199, -50], "600 K": [-665, -466, -270, -91], "900 K": [-706, -508, -310, -121]}, "seebeck_coefficient_with_scattering_by_density_of_states_microvolt_per_K": {"300 K": [-561, -364, -174, -44], "600 K": [-640, -442, -247, -82], "900 K": [-686, -488, -291, -111]}, "seebeck_coefficient_by_axis_microvolt_per_K": {"a": {"300 K": [-591, -393, -199, -50], "600 K": [-665, -467, -270, -92], "900 K": [-706, -508, -311, -122]}, "c": {"300 K": [-583, -385, -190, -20], "600 K": [-639, -441, -242, -53], "900 K": [-670, -471, -273, -80]}}, "conductivity_over_relaxation_time_1e18_per_ohm_m_s": {"300 K": [0.071, 0.71, 7.1, 67], "600 K": [0.069, 0.69, 6.9, 66], "900 K": [0.067, 0.67, 6.7, 64]}, "conductivity_over_relaxation_time_by_axis_1e18_per_ohm_m_s": {"a": {"300 K": [0.1, 1.0, 10, 98], "600 K": [0.1, 1.0, 10, 97], "900 K": [0.099, 0.99, 9.8, 95]}, "c": {"300 K": [0.0063, 0.062, 0.61, 3.9], "600 K": [0.0054, 0.054, 0.52, 3.5], "900 K": [0.0045, 0.045, 0.44, 3.2]}}, "undoped_seebeck_coefficient_microvolt_per_K": {"900 K": -322}, "undoped_seebeck_coefficient_with_scattering_by_density_of_states_microvolt_per_K": {"900 K": -823}, "undoped_seebeck_coefficient_by_axis_microvolt_per_K": {"a": {"900 K": -373}, "c": {"900 K": 604}}, "undoped_conductivity_over_relaxation_time_1e18_per_ohm_m_s": {"900 K": 0.0011}, "undoped_conductivity_over_relaxation_time_by_axis_1e18_per_ohm_m_s": {"a": {"900 K": 0.0016}, "c": {"900 K": 0.00017}}, "undoped_carriers_of_each_sign_per_cm3": {"900 K": 1.1e+16}, "fermi_level_above_the_conduction_band_bottom_eV": {"300 K": [-0.12, -0.06, 0.01, 0.17], "600 K": [-0.28, -0.16, -0.04, 0.17], "900 K": [-0.46, -0.29, -0.1, 0.15]}, "conductivity_mass_in_electron_masses": {"300 K": [0.4, 0.4, 0.4, 0.42], "600 K": [0.41, 0.41, 0.41, 0.43], "900 K": [0.42, 0.42, 0.42, 0.44]}, "seebeck_mass_in_electron_masses": {"300 K": [2.1, 2.1, 2.0, 1.7], "600 K": [1.9, 1.9, 1.9, 1.6], "900 K": [1.7, 1.7, 1.7, 1.5]}, "highest_power_factor_over_relaxation_time_1e10_W_per_m_K2_s": {"300 K": 29, "600 K": 67, "900 K": 100}, "doping_at_that_power_factor_per_cm3": {"300 K": 2e+20, "600 K": 4e+20, "900 K": 6e+20}, "seebeck_coefficient_at_that_power_factor_microvolt_per_K": {"300 K": -150, "600 K": -157, "900 K": -163}, "gap_of_these_bands_eV": 1.72}, "structure": {"cell": {"a": 3.281, "c": 5.894}, "sites": [["Si", "1a", 0, 0, 0], ["S", "2d", "1/3", "2/3", 0.2229]], "relaxed_in": "r²SCAN+rVV10", "starting_structure": "a calculated one from the Open Quantum Materials Database"}, "ground_state": {"method": "r²SCAN+rVV10", "program": "dft", "energy_above_hull_meV_per_atom": 98, "magnetic_order": "none"}, "notes_on_the_results": {"notes": ["The bands have a gap of 1.72 eV, against a gap of 1.73 eV without spin–orbit coupling.", "Within 0.3 eV of their bottom, the conduction bands have minima at M (3 valleys). Valleys with a barrier of under 15 meV between them count as one.", "The undoped values hang on the gap, and the coefficient above all on the assumption that electrons and holes have the same relaxation time. At 900 K they hold only for a perfect crystal, since a real one's defects can outnumber so few carriers. At 900 K the coefficient can be tens of μV/K off, since the sums count no state over 18 kT from the Fermi level. At 300 and 600 K the gap is too wide for the sums to give them.", "The values without an axis are for grains of all orientations side by side. It can conduct under 5% as well along c as it does at best, so the coefficient there is of little use.", "The remaining notes are on the crystal's structure and ground state.", "The crystal lies 98 meV per atom above another structure of this formula, one from the Materials Project in space group P2_1/c.", "Another structure of this formula, a measured one (COD 1010272) in space group Ibam, whose strongest bonds, judged by their lengths, form chains, lies 91 meV per atom below the crystal."]}, "run_times": {"this_property": ["r²SCAN single point, 2 runs (3 atoms): 4 s (196 k-points) and 5 s (847 k-points) on 4 vCPUs (AMD EPYC).", "r²SCAN single point with band energies, 3 runs (3 atoms, 196 k-points): from 4 s (bands at 39 k-points) to 6 s (bands at 141 k-points) on 4 vCPUs (AMD EPYC), summing to 15 s.", "r²SCAN+SOC single point with band energies (3 atoms, 196 k-points, bands at 94 k-points): 9 s on 4 vCPUs (AMD EPYC).", "r²SCAN+SOC single point with band energies, 2 runs (3 atoms, 196 k-points): 5 s (bands at 253 k-points) and 8 s (bands at 290 k-points) on 16 vCPUs (AMD EPYC).", "BoltzTraP2, band interpolation and Boltzmann transport (3 atoms, 6 bands, 597 irreducible k-points): 25 s on 4 vCPUs (AMD EPYC).", "BoltzTraP2, band interpolation and search for valleys (3 atoms, 6 bands, 597 irreducible k-points): 17 s on 4 vCPUs (AMD EPYC).", "Together these used 8.5 vCPU-minutes."]}}